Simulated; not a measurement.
{"formula": "LaCuO3", "space_group": "R-3c", "property": "electronic permittivity and Born charges", "method": {"name": "HSE06 perturbation theory, with the ions held, on the structure from r²SCAN, in its magnetic order and averaged over that order's domains", "program": "dft", "known_error": "In our tests of HSE06 on 15 magnetic insulators, beside four in which it gave no value or didn't finish, the electronic permittivity was typically 6% from the measured one, and no crystal's mean error was much over 10%, except in two compounds of Eu, whose values were 20 and 51% too high."}, "notes": ["The indices and the reflectance, at normal incidence, hold well below the gap and above the vibrations, and the polarisability is by Clausius and Mossotti's relation. A single permittivity is a mean over directions, and the single index and the reflectance follow from the mean electronic permittivity. The principal indices are listed lowest first, and the birefringence is their spread.", "Tensors have x along a and y in the plane of a and b, and a Born tensor is that of the atom at its site's listed position, with a row for each direction of the field.", "The structure's stability wasn't tested in HSE06.", "The remaining notes are on the crystal's structure and ground state.", "The measured crystal that matches it was made under high pressure, and may be only metastable at normal pressure.", "r²SCAN can choose the wrong magnetic order, or give one to a crystal that really has none."], "caution": "Some of these results are doubtful; see the notes after them.", "values": {"electronic_permittivity": 10.3, "refractive_index": 3.2, "principal_refractive_indices": [3.144, 3.234, 3.234], "birefringence": 0.09, "reflectance_below_the_gap": 0.275, "electronic_polarisability_Å3_per_formula_unit": 10.4, "electronic_permittivity_tensor": [[10.5, 0, 0], [0, 10.5, 0], [0, 0, 9.89]], "born_charges_e": [{"site": "La", "mean": 4.24, "tensor": [[4.36, 0, 0], [0, 4.36, 0], [0, 0, 3.99]]}, {"site": "Cu", "mean": 3.98, "tensor": [[4.11, -0.66, 0], [0.66, 4.11, 0], [0, 0, 3.74]]}, {"site": "O", "mean": -2.74, "tensor": [[-2.13, 0, 0], [0, -3.52, -1.04], [0, -1.07, -2.58]]}]}, "structure": {"cell": {"a": 5.495, "c": 13.177}, "sites": [["La", "6a", 0, 0, 0.25], ["Cu", "6b", 0, 0, 0], ["O", "18e", 0.4471, 0, 0.25]], "relaxed_in": "r²SCAN", "starting_structure": "a measured one from the Crystallography Open Database"}, "ground_state": {"method": "r²SCAN", "program": "dft", "energy_above_hull_meV_per_atom": 0, "magnetic_order": "antiferromagnetic"}, "notes_on_the_results": {"notes": ["Where the gap without exact exchange is narrow or closed, as it is here, HSE06's electronic permittivity can be far off.", "The remaining notes are on the crystal's structure and ground state.", "Without a U, the gap in r²SCAN of a compound with moments on an open d shell can be several times too narrow."]}, "run_times": {"this_property": ["HSE06 single point (10 atoms, 4×4×4 k-mesh, spin-polarised): 83 s on 16 vCPUs (Intel Xeon).", "HSE06 DFPT permittivity and Born charges with their ground state (10 atoms, 4×4×4 k-mesh, 6×6×6 k-mesh for the field's response in a reduced basis, 3×3×3 k-mesh for the exact exchange in that response, spin-polarised): 27 min on 16 vCPUs (AMD EPYC).", "Together these used 7.5 vCPU-hours."]}}